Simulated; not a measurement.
{"formula": "CsAlSiO4", "space_group": "Pna2_1", "property": "Raman spectrum", "method": {"name": "harmonic modes at Γ, from force constants, Born charges and Raman tensors by perturbation theory in r²SCAN, with Placzek's formula for a powder's areas at 532 nm and 300 K, off resonance", "program": "The DFT code, with our own scripts for the modes, their symmetries and their areas", "known_error": "In our tests on 40 insulators, half of 110 measured Raman lines were met within 1.4%, and nine in ten within 7%; the line of largest area was the one that is measured strongest in 8 of 10 crystals (whose spectra we took from memory), and no efficiency was set against a measured one."}, "notes": ["Strongest means of largest area. Widths aren't calculated, and a narrow line may stand taller.", "Only a few kinds of bond are examined in naming a mode's motion, so it may also stretch others.", "Stability away from Γ wasn't calculated.", "The remaining notes are on the crystal's structure and ground state.", "The gap in r²SCAN is typically 20 to 30% too narrow, by our tests."], "values": {"lines_allowed_by_symmetry": 81, "strongest_line_cm-1": 220, "strongest_line_percent_of_area": 23, "strongest_line_efficiency_1e-9_per_cm_per_sr": 12, "total_efficiency_1e-9_per_cm_per_sr": 50, "lines": [{"frequency_cm-1": 45, "symmetry": "A1", "area_percent_of_strongest": null, "kinetic_energy_and_motion": "Cs 49%, O 35%"}, {"frequency_cm-1": 45, "symmetry": "A2", "area_percent_of_strongest": null, "kinetic_energy_and_motion": "Cs 55%, O 39%"}, {"frequency_cm-1": 49, "symmetry": "B1", "area_percent_of_strongest": null, "kinetic_energy_and_motion": "Cs 100%"}, {"frequency_cm-1": 53, "symmetry": "B2", "area_percent_of_strongest": 9, "kinetic_energy_and_motion": "Cs 95%"}, {"frequency_cm-1": 56, "symmetry": "A2", "area_percent_of_strongest": "<1", "kinetic_energy_and_motion": "Cs 55%, O 38%"}, {"frequency_cm-1": 57, "symmetry": "A1", "area_percent_of_strongest": 43, "kinetic_energy_and_motion": "Cs 93%"}, {"frequency_cm-1": 58, "symmetry": "B1", "area_percent_of_strongest": "<1", "kinetic_energy_and_motion": "Cs 98%"}, {"frequency_cm-1": 60, "symmetry": "B2", "area_percent_of_strongest": "<1", "kinetic_energy_and_motion": "Cs 77%, O 20%"}, {"frequency_cm-1": 62, "symmetry": "A1", "area_percent_of_strongest": 2, "kinetic_energy_and_motion": "Cs 51%, O 33%"}, {"frequency_cm-1": 64, "symmetry": "A2", "area_percent_of_strongest": 39, "kinetic_energy_and_motion": "Cs 98%"}, {"frequency_cm-1": 70, "symmetry": "A2", "area_percent_of_strongest": "<1", "kinetic_energy_and_motion": "Cs 68%, O 28%"}, {"frequency_cm-1": 72, "symmetry": "B1", "area_percent_of_strongest": 9, "kinetic_energy_and_motion": "O 41%, Cs 38%"}, {"frequency_cm-1": 75, "symmetry": "A1", "area_percent_of_strongest": 10, "kinetic_energy_and_motion": "Cs 42%, O 40%"}, {"frequency_cm-1": 78, "symmetry": "A2", "area_percent_of_strongest": "<1", "kinetic_energy_and_motion": "O 56%, Cs 23%"}, {"frequency_cm-1": 81, "symmetry": "B2", "area_percent_of_strongest": 4, "kinetic_energy_and_motion": "Cs 50%, O 30%"}, {"frequency_cm-1": 100, "symmetry": "A1", "area_percent_of_strongest": 22, "kinetic_energy_and_motion": "O 85%"}, {"frequency_cm-1": 103, "symmetry": "B2", "area_percent_of_strongest": "<1", "kinetic_energy_and_motion": "O 80%, Cs 19%"}, {"frequency_cm-1": 106, "symmetry": "B1", "area_percent_of_strongest": 12, "kinetic_energy_and_motion": "O 68%"}, {"frequency_cm-1": 113, "symmetry": "B2", "area_percent_of_strongest": 3, "kinetic_energy_and_motion": "O 58%, Si 21%, Al 20%"}, {"frequency_cm-1": 126, "symmetry": "B2", "area_percent_of_strongest": 5, "kinetic_energy_and_motion": "O 95%"}, {"frequency_cm-1": 140, "symmetry": "B1", "area_percent_of_strongest": "<1", "kinetic_energy_and_motion": "O 90%"}, {"frequency_cm-1": 149, "symmetry": "B2", "area_percent_of_strongest": 13, "kinetic_energy_and_motion": "O 92%"}, {"frequency_cm-1": 162, "symmetry": "B2", "area_percent_of_strongest": "<1", "kinetic_energy_and_motion": "O 55%, Si 22%, Al 20%"}, {"frequency_cm-1": 189, "symmetry": "A1", "area_percent_of_strongest": 13, "kinetic_energy_and_motion": "O 62%, Si 20%, Al 18%"}, {"frequency_cm-1": 196, "symmetry": "A2", "area_percent_of_strongest": "<1", "kinetic_energy_and_motion": "O 94%"}, {"frequency_cm-1": 220, "symmetry": "A1", "area_percent_of_strongest": 100, "kinetic_energy_and_motion": "O 82%"}, {"frequency_cm-1": 222, "symmetry": "B1", "area_percent_of_strongest": 2, "kinetic_energy_and_motion": "O 89%"}, {"frequency_cm-1": 231, "symmetry": "A1", "area_percent_of_strongest": 7, "kinetic_energy_and_motion": "O 95%"}, {"frequency_cm-1": 253, "symmetry": "B1", "area_percent_of_strongest": "<1", "kinetic_energy_and_motion": "O 94%"}, {"frequency_cm-1": 255, "symmetry": "A2", "area_percent_of_strongest": 3, "kinetic_energy_and_motion": "O 73%, Si 22%"}, {"frequency_cm-1": 269, "symmetry": "A2", "area_percent_of_strongest": "<1", "kinetic_energy_and_motion": "O 86%"}, {"frequency_cm-1": 286, "symmetry": "B1", "area_percent_of_strongest": "<1", "kinetic_energy_and_motion": "O 74%, Si 18%"}, {"frequency_cm-1": 310, "symmetry": "A2", "area_percent_of_strongest": "<1", "kinetic_energy_and_motion": "O 69%, Al 22%"}, {"frequency_cm-1": 323, "symmetry": "B1", "area_percent_of_strongest": "<1", "kinetic_energy_and_motion": "O 87%"}, {"frequency_cm-1": 328, "symmetry": "A2", "area_percent_of_strongest": 3, "kinetic_energy_and_motion": "O 78%, Al 22%"}, {"frequency_cm-1": 341, "symmetry": "B1", "area_percent_of_strongest": 1, "kinetic_energy_and_motion": "O 68%, Al 25%"}, {"frequency_cm-1": 344, "symmetry": "A1", "area_percent_of_strongest": "<1", "kinetic_energy_and_motion": "O 86%"}, {"frequency_cm-1": 351, "symmetry": "A2", "area_percent_of_strongest": "<1", "kinetic_energy_and_motion": "O 49%, Al 32%, Si 18%"}, {"frequency_cm-1": 354, "symmetry": "B2", "area_percent_of_strongest": "<1", "kinetic_energy_and_motion": "O 95%"}, {"frequency_cm-1": 373, "symmetry": "A1", "area_percent_of_strongest": 2, "kinetic_energy_and_motion": "O 66%, Al 21%"}, {"frequency_cm-1": 377, "symmetry": "B1", "area_percent_of_strongest": 4, "kinetic_energy_and_motion": "Al 50%, O 37%"}, {"frequency_cm-1": 382, "symmetry": "A2", "area_percent_of_strongest": "<1", "kinetic_energy_and_motion": "O 78%"}, {"frequency_cm-1": 384, "symmetry": "A1", "area_percent_of_strongest": 53, "kinetic_energy_and_motion": "O 71%, Al 27%"}, {"frequency_cm-1": 390, "symmetry": "B2", "area_percent_of_strongest": 3, "kinetic_energy_and_motion": "O 75%, Al 21%"}, {"frequency_cm-1": 408, "symmetry": "A2", "area_percent_of_strongest": 2, "kinetic_energy_and_motion": "O 75%"}, {"frequency_cm-1": 420, "symmetry": "B2", "area_percent_of_strongest": 3, "kinetic_energy_and_motion": "O 65%, Al 26%"}, {"frequency_cm-1": 423, "symmetry": "A1", "area_percent_of_strongest": 15, "kinetic_energy_and_motion": "O 67%, Al 20%"}, {"frequency_cm-1": 426, "symmetry": "A1", "area_percent_of_strongest": 2, "kinetic_energy_and_motion": "O 74%"}, {"frequency_cm-1": 442, "symmetry": "A2", "area_percent_of_strongest": "<1", "kinetic_energy_and_motion": "O 46%, Al 41%"}, {"frequency_cm-1": 442, "symmetry": "B1", "area_percent_of_strongest": 1, "kinetic_energy_and_motion": "O 93%"}, {"frequency_cm-1": 448, "symmetry": "B2", "area_percent_of_strongest": 1, "kinetic_energy_and_motion": "O 86%"}, {"frequency_cm-1": 528, "symmetry": "B2", "area_percent_of_strongest": "<1", "kinetic_energy_and_motion": "O 50%, Al 44%"}, {"frequency_cm-1": 542, "symmetry": "B1", "area_percent_of_strongest": "<1", "kinetic_energy_and_motion": "Al 57%, O 34%"}, {"frequency_cm-1": 589, "symmetry": "A2", "area_percent_of_strongest": "<1", "kinetic_energy_and_motion": "Si 39%, O 31%, Al 30%"}, {"frequency_cm-1": 593, "symmetry": "B1", "area_percent_of_strongest": "<1", "kinetic_energy_and_motion": "O 57%, Si 37%"}, {"frequency_cm-1": 600, "symmetry": "B2", "area_percent_of_strongest": "<1", "kinetic_energy_and_motion": "Si 50%, O 28%, Al 22%"}, {"frequency_cm-1": 663, "symmetry": "A1", "area_percent_of_strongest": "<1", "kinetic_energy_and_motion": "Al 47%, Si 41%"}, {"frequency_cm-1": 663, "symmetry": "B1", "area_percent_of_strongest": "<1", "kinetic_energy_and_motion": "Si 44%, Al 41%, O 16%"}, {"frequency_cm-1": 667, "symmetry": "B2", "area_percent_of_strongest": "<1", "kinetic_energy_and_motion": "Al 43%, Si 39%, O 17%"}, {"frequency_cm-1": 673, "symmetry": "A1", "area_percent_of_strongest": "<1", "kinetic_energy_and_motion": "Al 47%, Si 33%, O 19%"}, {"frequency_cm-1": 676, "symmetry": "B2", "area_percent_of_strongest": "<1", "kinetic_energy_and_motion": "Al 47%, Si 32%, O 20%"}, {"frequency_cm-1": 678, "symmetry": "A2", "area_percent_of_strongest": "<1", "kinetic_energy_and_motion": "Al 47%, Si 31%, O 22%"}, {"frequency_cm-1": 682, "symmetry": "B1", "area_percent_of_strongest": "<1", "kinetic_energy_and_motion": "Al 46%, Si 30%, O 24%"}, {"frequency_cm-1": 722, "symmetry": "A1", "area_percent_of_strongest": 11, "kinetic_energy_and_motion": "Al 38%, Si 34%, O 27%"}, {"frequency_cm-1": 751, "symmetry": "A2", "area_percent_of_strongest": "<1", "kinetic_energy_and_motion": "Al 38%, O 33%, Si 29%"}, {"frequency_cm-1": 961, "symmetry": "B1", "area_percent_of_strongest": 4, "kinetic_energy_and_motion": "O 68%, Si 29%; stretches Si–O"}, {"frequency_cm-1": 961, "symmetry": "B2", "area_percent_of_strongest": "<1", "kinetic_energy_and_motion": "O 69%, Si 29%; stretches Si–O"}, {"frequency_cm-1": 961, "symmetry": "A1", "area_percent_of_strongest": "<1", "kinetic_energy_and_motion": "O 69%, Si 28%; stretches Si–O"}, {"frequency_cm-1": 961, "symmetry": "A2", "area_percent_of_strongest": "<1", "kinetic_energy_and_motion": "O 68%, Si 29%; stretches Si–O"}, {"frequency_cm-1": 977, "symmetry": "A1", "area_percent_of_strongest": 10, "kinetic_energy_and_motion": "O 81%, Si 17%; stretches Si–O"}, {"frequency_cm-1": 986, "symmetry": "B2", "area_percent_of_strongest": "<1", "kinetic_energy_and_motion": "O 76%, Si 20%; stretches Si–O"}, {"frequency_cm-1": 1006, "symmetry": "A2", "area_percent_of_strongest": "<1", "kinetic_energy_and_motion": "O 78%, Si 18%; stretches Si–O"}, {"frequency_cm-1": 1028, "symmetry": "B1", "area_percent_of_strongest": "<1", "kinetic_energy_and_motion": "O 78%; stretches Si–O"}, {"frequency_cm-1": 1035, "symmetry": "A1", "area_percent_of_strongest": 3, "kinetic_energy_and_motion": "O 77%, Si 20%; stretches Si–O"}, {"frequency_cm-1": 1045, "symmetry": "B1", "area_percent_of_strongest": "<1", "kinetic_energy_and_motion": "O 77%, Si 16%; stretches Si–O"}, {"frequency_cm-1": 1057, "symmetry": "B2", "area_percent_of_strongest": "<1", "kinetic_energy_and_motion": "O 87%; stretches Si–O"}, {"frequency_cm-1": 1061, "symmetry": "A1", "area_percent_of_strongest": 8, "kinetic_energy_and_motion": "O 87%; stretches Si–O"}, {"frequency_cm-1": 1070, "symmetry": "A2", "area_percent_of_strongest": "<1", "kinetic_energy_and_motion": "O 84%; stretches Si–O"}, {"frequency_cm-1": 1117, "symmetry": "A2", "area_percent_of_strongest": 1, "kinetic_energy_and_motion": "O 73%, Si 24%; stretches Si–O"}, {"frequency_cm-1": 1124, "symmetry": "B2", "area_percent_of_strongest": "<1", "kinetic_energy_and_motion": "O 75%, Si 21%; stretches Si–O"}, {"frequency_cm-1": 1127, "symmetry": "B1", "area_percent_of_strongest": "<1", "kinetic_energy_and_motion": "O 78%, Si 19%; stretches Si–O"}], "optical_modes_by_where_symmetry_allows_them": {"Raman": "21A2", "Raman and infrared": "20A1 + 20B1 + 20B2"}, "mean_electronic_permittivity": 2.51}, "structure": {"cell": {"a": 8.936, "b": 9.446, "c": 5.436}, "sites": [["Cs", "4a", -0.0007, 0.2017, 0], ["Al", "4a", 0.1834, 0.4158, 0.4912], ["Si", "4a", 0.1899, 0.5846, 0.991], ["O", "4a", 0.0098, 0.5883, 0.9908], ["O", "4a", 0.2476, 0.2438, 0.4552], ["O", "4a", 0.2517, 0.487, 0.766], ["O", "4a", 0.2519, 0.5192, 0.2484]], "relaxed_in": "r²SCAN", "starting_structure": "a calculated one from the Materials Project"}, "ground_state": {"method": "r²SCAN", "program": "dft", "energy_above_hull_meV_per_atom": 0, "magnetic_order": "none"}, "notes_on_the_results": {"notes": ["Its lines under 50 cm⁻¹ aren't counted among the strongest, in the shares or in the efficiencies. They lie close to the laser's own line, and their areas go nearly as the inverse square of an unsure frequency. As calculated, and in percent of the strongest line above 50 cm⁻¹, those areas are 1 at 45, under 1 at 45 and under 1 at 49 cm⁻¹.", "In the vibration at 220 cm⁻¹, with the largest move of an atom taken as 0.1 Å, the first-order changes of length include +0.01 to +0.02 Å for Al–O (1.73 to 1.75 Å long) and −0.09 to +0.07 Å for Cs–O (3.11 to 3.72 Å long, and changing most at 3.65).", "For the three strongest lines above 50 cm⁻¹, the sites with at least 15% of the kinetic energy are: O1 (52%) in the A1 line at 220 cm⁻¹; O4 (31%), Al (27%), O3 (20%) and O1 (17%) in the A1 line at 384 cm⁻¹; Cs (93%) in the A1 line at 57 cm⁻¹. An element's sites are numbered in the structure's order.", "Polar modes are given at their transverse frequencies, with only the Raman area that is scattered within about 15 cm⁻¹ of those. Their longitudinal and oblique waves scatter at other frequencies, up to 1162 cm⁻¹, and are left out of the lines, the total and the shares."]}, "run_times": {"this_property": ["r²SCAN DFPT Γ-point phonons, permittivity and Born charges with their ground state (28 atoms, 24 k-points, further k-points of its own for the field's response): 80 s on 16 vCPUs (Intel Xeon).", "r²SCAN DFPT Raman tensors and χ⁽²⁾ with their ground state (28 atoms, 12 k-points, 36-point k-mesh for the density and further k-points of its own for the field's response): 2.6 min on 16 vCPUs (Intel Xeon).", "Together these used 64 vCPU-minutes."]}}